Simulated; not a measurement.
{"formula": "Ba3InO", "space_group": "Pm-3m", "property": "magnetic ground state among collinear orders", "method": {"name": "r²SCAN+rVV10", "program": "dft", "known_error": "On metals with no moment on V to Ni or in an f shell in our tests, it told rightly whether a magnet has a net moment or is an antiferromagnet in 4 of 7, gave moments to 7 of 18 that have no magnetic order, and made weak magnets' moments several times too large. Its competing phases and elements may have used one too. Put on one zero, their energies agreed within 0.13 meV per atom in nine of ten, but about one magnetic run in fifty ended in another state."}, "notes": ["The moments are spins alone, and a site's is that within a sphere whose radius is about 0.4 of its atom's shortest bond."], "caution": "Some of these results are doubtful; see the notes after them.", "values": {"magnetic_order": "ferromagnetic", "kind_of_order_is_decided_in_this_method": true, "net_moment_μB_per_formula_unit": 0.75, "magnetisation_T": 0.053, "site_moments_μB": {"In": 0.29}, "spin_polarisation_at_fermi_level_percent": -38, "list_of_orders": [{"order": "parallel spins", "energy_meV_per_magnetic_atom": 0}, {"order": "no moments", "energy_meV_per_magnetic_atom": 7.0}]}, "structure": {"cell": {"a": 5.475}, "sites": [["Ba", "3c", 0, 0.5, 0.5], ["In", "1a", 0, 0, 0], ["O", "1b", 0.5, 0.5, 0.5]], "relaxed_in": "r²SCAN+rVV10", "starting_structure": "a calculated one, made by putting other elements into a structure from the Materials Project or the Crystallography Open Database and relaxing it with the learned potential PET-OMat"}, "ground_state": {"method": "r²SCAN+rVV10", "program": "dft", "energy_above_hull_meV_per_atom": 0}, "notes_on_the_results": {"notes": ["By their coarse meshes of k-points, the list's energies can be several meV off.", "The polarisation is averaged over about 0.1 eV, and is negative since it favours the minority spin.", "DFT often gives a metal weak moments that the real one lacks, so this one's may not be real.", "This is the lowest state found from five collinear starts. The list's distances and energies, per In, are from rougher runs with fewer k-points, on the structure relaxed from parallel spins. With the full k-points, and relaxed only where that promised a gain, the best other state lies 16.0 meV per In higher."]}}